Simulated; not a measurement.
{"formula": "Ni7SnP2", "space_group": "I4/mmm", "property": "magnetic moments under pressure", "method": {"name": "r²SCAN, from cells of slightly less and more volume with the shape and atoms relaxed, at 0 K", "program": "dft", "known_error": "In our tests of r²SCAN on three strongly magnetic metals, the net moment's fall with pressure was within 12% of the measured one in two of them, but three times too small in YFe₂, and in 29 crystals whose d ln m/d ln V was 1 or more, another meta-GGA found no magnetic order in half, and typically differed by a factor of two in the rest."}, "notes": ["The values leave out spin–orbit coupling."], "caution": "The crystal's structure or ground state is in some doubt; see the notes after the results.", "structure": {"cell": {"a": 3.676, "c": 17.788}, "sites": [["Ni", "2a", 0, 0, 0], ["Ni", "4d", 0, 0.5, 0.25], ["Ni", "8g", 0, 0.5, 0.1062], ["Sn", "2b", 0, 0, 0.5], ["P", "4e", 0, 0, 0.175]], "relaxed_in": "r²SCAN", "starting_structure": "a calculated one from the Alexandria database"}, "values": {"log_moment_slope_with_log_volume": null, "hydrostatic_bulk_modulus_GPa": 194}, "ground_state": {"method": "r²SCAN", "program": "dft", "energy_above_hull_meV_per_atom": 6, "magnetic_order": "ferromagnetic", "kind_of_order_is_decided_in_this_method": false}, "notes_on_the_results": {"notes": ["With 2% less and more volume (steps of 0.02 in ln V), and the shape and atoms relaxed, in the same magnetic order, the pressure changes by +4.07 and −3.69 GPa, which is a bulk modulus of 194 GPa. Each 1% of volume changes a by 0.33% and c by 0.33%.", "The moments are too weak for a slope, at 0.033 μB per atom. From the squeezed cell to the stretched one, the integral of the spin density's size is 0.000, 0.033 and 0.050 μB per atom.", "The remaining notes are on the crystal's structure and ground state.", "DFT often gives a metal weak moments that the real one lacks, so this one's may not be real."]}, "run_times": {"this_property": ["r²SCAN relaxation in a fixed cell, 6 runs (10 atoms, 800 k-points, spin-polarised): from 24 s (2 steps) to 38 s (4 steps) on 16 vCPUs (AMD EPYC), summing to 3.0 min."]}}